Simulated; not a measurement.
{"formula": "BiInSe", "space_group": "Pnma", "property": "vacancy", "of": {"defect": "In vacancy", "ends_as": "Bi on In's site beside a vacancy of Bi", "charge": 0}, "method": {"name": "r²SCAN+rVV10 supercell, relaxed in a fixed cell", "program": "dft", "known_error": "In 25 pure metals the vacancy's energy was 0.3 eV from the measured one on average and up to 1.1 eV off, and five vacancies other than O's in compounds with a gap were 0.2 to 1.1 eV too low; no alloy or metallic compound was checked, and of magnetic compounds only two oxides, whose O vacancies were 0.3 and 0.9 eV too high."}, "notes": ["It is in a supercell of 72 atoms that repeats every 10.1 Å.", "In the compound the chemical potential of In is at most its element's, and wherever it is lower, the vacancy costs less by as much.", "Only the neutral defect was calculated, though in a crystal with a gap a charged one may cost less.", "The values leave out spin–orbit coupling.", "The remaining notes are on the crystal's structure and ground state.", "The ground state's two gaps alone don't show whether spin–orbit coupling has inverted the bands.", "Without spin–orbit coupling, the gap in r²SCAN+rVV10 of a compound of Pb, Bi or Po can be far wider than the real one, as it is in PbTe and Bi₂Te₃.", "With spin–orbit coupling a gap in r²SCAN+rVV10 is usually too narrow, unless the bands are inverted, so it needn't be nearer the real one than the gap without."], "values": {"formation_energy_with_its_atom_put_in_its_element_eV": 2.44, "the_same_with_no_atom_moved_eV": 3.33, "element_as": "fcc In (space group Fm-3m)", "change_of_net_moment_muB": 1.0}, "structure": {"cell": {"a": 17.148, "b": 4.23, "c": 5.072}, "sites": [["Bi", "4c", 0.0339, 0.25, 0.1787], ["In", "4c", 0.1736, 0.25, 0.8631], ["Se", "4c", 0.3196, 0.25, 0.0341]], "relaxed_in": "r²SCAN+rVV10", "starting_structure": "a guess, made by putting other elements into another crystal's structure, and relaxing or resizing it with learned potentials"}, "ground_state": {"method": "r²SCAN+rVV10", "program": "dft", "energy_above_hull_meV_per_atom": 0, "magnetic_order": "none"}, "notes_on_the_results": {"notes": ["Relaxing moves the nearest atoms: 3 Se by 0.02 to 0.15 Å inwards; 1 Bi by 2.33 Å inwards. One Bi atom moves into the empty site and leaves its own, so the defect is an antisite beside a vacancy of Bi. The distances that shorten by 0.4 Å or more, to under 3.6 Å, are 2 Bi–Se from 4.63 to 2.83 Å and 1 Bi–Se from 4.95 to 2.93 Å.", "The crystal's gap in r²SCAN+rVV10 is 0.84 eV, and the vacancy leaves 1.0 electrons in it, about 0.4 eV above the valence band.", "A learned potential (PET-OMat) gave DFT its first guess. It also pushed the atoms around this vacancy to look for other minima, and the lowest that it reached in that way led DFT to the same energy as another starting structure. Also relaxed: the same site from the undistorted crystal, 0.44 eV higher (its largest move is Bi's 0.43 Å)."]}, "run_times": {"this_property": ["The learned potential PET-OMat, relaxations of a supercell with a vacancy (71 atoms, 1 defect position): 67 s on 16 vCPUs (AMD EPYC).", "r²SCAN+rVV10 relaxation in a fixed cell, 6 runs (8 k-points): from 65 s (71 atoms, 6 steps) to 4.7 min (71 atoms, spin-polarised, 4 steps) on 16 vCPUs, summing to 18 min.", "r²SCAN+rVV10 single point, 11 runs (71 atoms, spin-polarised): from 88 s to 5.4 min (both of those: 8 k-points) on 16 vCPUs, summing to 35 min.", "r²SCAN+rVV10 single point, 2 runs (12 atoms): 19 s (48 k-points) and 39 s (144 k-points) on 4 vCPUs (Intel Xeon).", "Together these used 15 vCPU-hours.", "Its runs, timed or not, include those on the perfect crystal, but not any shared ones behind its element's energy."]}}